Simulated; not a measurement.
{"series": "on bare cubic TaN(100), distorted: MCl₄ dissociates at its bond to Cl", "what_changes": "the central atom M", "about": "These values are gathered from the members' own records, and the series may have further members that aren't given here. A pair of members is compared in the methods that have both. The methods disagree on it if two put it in opposite orders, each by more than any stated margin, and it's otherwise too close to tell if one is within that margin. Signs are counted likewise. A percentage is null where the mean size is within the margin. Agreement between methods doesn't show that they're right.", "quantities": [{"quantity": "the adsorption energy, in eV", "methods_and_checks": ["Plane-wave PAW DFT on slabs in the DFT code, with no zero-point terms. A learned potential proposed the structures, r²SCAN+rVV10 converged them, and any other method is a single point on those. This sort of step missed our check against measurements. Against 10 barriers from the gas to the dissociation of H₂, CH₄ and NH₃ on elemental metals, derived from experiments, r²SCAN+rVV10 was off by 0.34 eV on average (55% of their mean size), and too low in 9. Of 24 differences over 0.3 eV between those cases, r²SCAN+rVV10 had the right sign in 24, and was off by 0.26 eV (35%) on average. Most of the references are for a rigid face, where ours relaxes. That of H₂ on Ru is on the way in from the gas, where ours is a later saddle. No precursor was checked. RPBE has no dispersion term, so can put a state that dispersion binds, as it does a large adsorbed molecule, far too high. The methods' agreement is therefore also counted without it."], "members": [{"member": "Hf", "note": "Its own record lists a doubt.", "r²SCAN+rVV10": -4.23, "rev-vdW-DF2": -3.63, "RPBE": -1.54}, {"member": "Si", "note": "Its value was withheld."}, {"member": "Ti", "note": "Its own record lists a doubt. The program warned of one of its states in rev-vdW-DF2 and RPBE.", "r²SCAN+rVV10": -5.31, "rev-vdW-DF2": -4.66, "RPBE": -2.71}, {"member": "Zr", "note": "Its own record lists a doubt.", "r²SCAN+rVV10": -4.63, "rev-vdW-DF2": -4.03, "RPBE": -1.95}], "agreement": {"margin": 0.03, "all methods but RPBE": {"on_each_member's_sign": {"agree": 3, "disagree": 0}, "on_each_pair's_order": {"agree": 3, "disagree": 0}}, "all methods": {"on_each_member's_sign": {"agree": 3, "disagree": 0}, "on_each_pair's_order": {"agree": 3, "disagree": 0}}, "rev-vdW-DF2 against r²SCAN+rVV10": {"on_each_member's_sign": {"agree": 3, "disagree": 0}, "on_each_pair's_order": {"agree": 3, "disagree": 0}, "mean_difference": 0.617, "mean_absolute_difference_as_percent_of_the_mean_size": 13.1, "mean_absolute_difference_in_changes_between_members_as_percent_of_their_mean_size": 4.6}, "RPBE against r²SCAN+rVV10": {"on_each_member's_sign": {"agree": 3, "disagree": 0}, "on_each_pair's_order": {"agree": 3, "disagree": 0}, "mean_difference": 2.66, "mean_absolute_difference_as_percent_of_the_mean_size": 56.2, "mean_absolute_difference_in_changes_between_members_as_percent_of_their_mean_size": 8.3}}}, {"quantity": "the reaction energy, in eV"}]}